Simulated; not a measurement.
{"formula": "BaZnTe2O7", "space_group": "Ama2", "property": "orbital make-up of the electronic states", "method": {"name": "r²SCAN, with Löwdin's projections of the states", "program": "our DFT code", "known_error": "In our tests on 61 crystals, our DFT code and VASP agreed within 0.05 eV on a centre and 1 point on a share nine times in ten, but another choice of orbitals often changes a share by 10 to 60% of itself, and typically moves a centre by 0.1 eV, or by 0.3 for an early metal's d and 0.7 for a metal's p."}, "notes": ["Our DFT code projects the states on free atoms' orbitals, made orthogonal by Löwdin's method, and our own script averages over energy, so counts and shares are approximate.", "A shell's centre is the mean energy of the middle 80% of its filled states, over all its element's atoms, and its marks are the means around their 10% and 90% points. Its count includes its share of the bonds, so a formally empty shell has one too.", "What a shell has below the lowest energy that is counted, as in the 2s bands of N, O and F, is left out, so its count can be short.", "In our tests against measurement (in arXiv:1505.05245 and arXiv:2007.11150), r²SCAN put the d states of Zn and Cd 1.6 to 3.2 eV too high.", "Energies are from the valence-band top, and states are counted down to −12 eV, or −17 for Ba 5p, Zn 3d and Te 5s. A shell may have gaps between its marks, so its centre is a mean and needn't be a level. Weight in a distant band can pull a mark far out, and the centre too.", "The shares of the highest filled and the lowest empty state are means over any states that are degenerate with them. Those within 0.3 eV can differ, since a flatter band nearby can outweigh that state.", "The rest of the states lies in shells that aren't named, such as most elements' outer s, or in no orbital, as between the atoms. Most metals' empty p shells aren't projected on, so their neighbours' counts and shares take in part of that weight.", "The empty d shell of Ba is projected on for the shares, and not for the counts.", "The d shell of Ba is wide enough to take in part of the neighbours' states, so its weight in the filled states can be too high.", "These states are calculated without spin–orbit coupling, which would split Ba 5p and Te 5p.", "The remaining notes are on the crystal's structure and ground state.", "The gap of an oxide of Zn, Cd, In or tetravalent Sn in r²SCAN is often half the real one."], "structure": {"cell": {"a": 5.56, "b": 15.405, "c": 7.323}, "sites": [["Ba", "4b", 0.25, 0.2105, 0], ["Zn", "4b", 0.25, 0.1152, 0.4838], ["Te", "4b", 0.25, 0.4223, 0.7385], ["Te", "4b", 0.25, 0.4266, 0.2547], ["O", "4a", 0, 0, 0.1287], ["O", "4b", 0.25, 0.3654, 0.4985], ["O", "4b", 0.25, 0.4841, 0.9669], ["O", "8c", 0.006, 0.1443, 0.6894], ["O", "8c", 0.0061, 0.3442, 0.8092]], "relaxed_in": "r²SCAN", "starting_structure": "a measured one from the Crystallography Open Database"}, "values": {"filled_shells": {"Ba 5p": {"electrons_per_atom": 5.9, "centre_eV": -10.51, "lower_mark_eV": -10.7, "upper_mark_eV": -9.5}, "Zn 3d": {"electrons_per_atom": 9.9, "centre_eV": -4.29, "lower_mark_eV": -5.4, "upper_mark_eV": -2.2}, "Te 5s": {"electrons_per_atom": 1.0, "centre_eV": -9.11, "lower_mark_eV": -11.0, "upper_mark_eV": -2.2}, "Te 5p": {"electrons_per_atom": 1.6, "centre_eV": -5.05, "lower_mark_eV": -7.5, "upper_mark_eV": -2.0}, "O 2p": {"electrons_per_atom": 5.1, "centre_eV": -2.73, "lower_mark_eV": -6.4, "upper_mark_eV": -0.8}}, "shares_within_0.3_eV_of_the_valence_band_top_percent": {"O 2p": 81, "Zn 3d": 16, "the rest": 2}, "shares_within_0.3_eV_of_the_conduction_band_bottom_percent": {"O 2p": 44, "Te 5s": 27, "Te 5p": 12, "Ba 5d": 1, "the rest": 16}, "shares_of_the_highest_filled_state_percent": {"O 2p": 83, "Zn 3d": 15, "the rest": 2}, "shares_of_the_lowest_empty_state_percent": {"O 2p": 44, "Te 5s": 25, "Te 5p": 12, "Ba 5d": 1, "Zn 3d": 1, "the rest": 17}}, "ground_state": {"method": "r²SCAN", "program": "our DFT code", "energy_above_hull_meV_per_atom": 0, "magnetic_order": "none"}, "notes_on_the_results": {"notes": ["The highest energy at which Ba 5p holds most of the states is −10.15 eV, with no empty range between that and the next filled states."]}, "run_times": {"this_property": ["Our DFT code, r²SCAN single point with density of states, 2 runs (22 atoms, 80 k-points, 810-point k-mesh for the density of states): 77 s each on 16 vCPUs (AMD EPYC).", "Of these, the runs added for the analysis of the shells (methods run: r²SCAN) used 21 vCPU-minutes.", "Of these, the runs added for the analysis of the band edges (methods run: r²SCAN) used 21 vCPU-minutes.", "A calculation may also rest on runs that weren't added for it."]}}